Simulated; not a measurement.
{"fragment": "SiH3SiHSiH3", "formula": "Si3H7", "covered_by": "iPr-amd*, 2 in the cell, or 1.3 a nm²", "abbreviations": {"iPr-amd": "N,N'-diisopropylacetamidinate, C8H17N2"}, "face": "CoSi(100)", "about": "Part of a network of reactions for the thermal atomic layer deposition of CoSi on itself. The slab was cut from the crystal at rev-vdW-DF2's lattice (a = 4.419 Å), and is 7.5 Å thick, with its lowest 50% of atoms held and Co and Si outermost. In rev-vdW-DF2 it had the lowest surface energy, by only 1 to 3%, of 29 endings of 6 low-index faces that aren't polar, each in its smallest cell, at chemical potentials midway between those of the film's equilibria with its two neighbouring solids. In rev-vdW-DF2's tests of this slab with Cl, CO and an adatom, a finer k-mesh than the energies' moved an energy of adsorption by up to 0.008 eV (0.5%), a wider cell (where the site was the same) by 0.005 eV (0.3%), and more held layers by 0.01 eV (0.7%), where the percentages are of those energies' mean size. The clean slab has no moment in rev-vdW-DF2, but r²SCAN+rVV10 has a magnetic state that is 20 meV an atom lower, which isn't used.", "method": "Plane-wave PAW DFT in our DFT code. rev-vdW-DF2 made the structures and vibrations, from starts that learned potentials proposed, and r²SCAN+rVV10, optB88-vdW and RPBE are single points on those structures. optB88-vdW is close kin to rev-vdW-DF2, so their agreement shows little. RPBE has no dispersion, so it binds large fragments too weakly, to the slab and to each other. A star marks what is adsorbed. Energies are electronic, with no zero-point energy unless they say so. PET-MAD ran with D3 dispersion. The slab is Co64Si64, with its lowest 64 atoms held, in a cell of 1.56 nm² by 25 Å, with a dipole correction. Its k-mesh is 2×2 shifted for structures and 2×2 shifted for energies, which are extrapolated from a Gaussian smearing of 0.2 eV. Each energy had a search for lower electronic states. rev-vdW-DF2's also tested for a magnet, and the other methods have spin only where it found one. In a bond or a structure the slab's atoms are marked (s) and the layer's (l), and z is from the slab's highest atom under the layer alone. Atoms count as bonded within 1.22 times the sum of their covalent radii plus 0.1 Å, and hollows of different stacking aren't told apart. Wavenumbers are with the slab held still, so by the reduced mass the stretch of a bond to one of its atoms is too low, by up to about half where that atom is much the lighter. The layer is held still too, so the stretch of a heavy atom's bond to one of its light atoms can be several times too low. The layer's copies are spectators, and whatever the equation names is added to them. Every structure has that same count, which stay whole on the slab but are arranged anew, and its energy is taken against the layer alone, as its own search arranged it, which needn't be the lowest way. What is added can squeeze the spectators into the rest of a small cell, which can cost more than on a wide face at this coverage. Only a metal atom that is added, bare or in a complex, may bond to spectators, and not if one of its ligands is their like. Any other bond to one counts as another species, and so as another step. Whether such a layer would form, or last at a process's temperature, isn't tested here.", "the_layer_alone_in_rev-vdW-DF2": {"copies_by_their_bonds": {"N to 1 Co; N to 1 Si": 2}}, "known_errors": ["Against 9 binding energies of H, O and small molecules on Ru, Rh and Ir, derived from measurements, the mean absolute error was 0.33 eV (29% of the mean size) in rev-vdW-DF2, 0.49 (43%) in r²SCAN+rVV10, 0.33 (29%) in optB88-vdW and 0.29 (25%) in RPBE. In rev-vdW-DF2, all of them were too strong. RPBE's error is mostly that of NH₃ and two alkanes, which it binds too weakly or not at all. In rev-vdW-DF2, 7 differences between them of over 0.2 eV (0.61 on average) were 25% off, and 100% had the right sign. So rev-vdW-DF2 missed our pass mark (0.2 eV and 25%, with differences under 50% off and 85% right in sign). Trends between faces are barely tested. No measured case had a halogen, a precursor or a large ligand, or was on Mo or a compound.", "That check is of clean faces. Among spectators only two values were checked, water's binding among O on Ru and CO's barrier to burning among O on Rh (with 0.44 of a layer, against the measured 0.5), and the mean absolute error was 0.18 eV (20% of the mean size) in rev-vdW-DF2, 0.33 (37%) in r²SCAN+rVV10, 0.18 (21%) in optB88-vdW and 0.27 (30%) in RPBE. These are too few for a pass.", "A lower arrangement may exist. A fragment that is no step's reactant has seldom had such a start.", "Of 161 random states and tops on covered faces, a search twice as long from another seed found one lower by over 0.1 eV for 29 (18%), by 1.12 eV at most, and only a higher one for 25. It found one for 1 of the 2 that had none.", "In 14 random cases with no spin in the narrower cells, VASP's r²SCAN+rVV10 gave the saddles' heights over their two ends within 0.008 eV of this program's on average (1.0% of their mean size), and 0.04 eV at worst."], "search": "The learned potential PET-MAD relaxed 72 starts, and then 32 changes to the lowest. Some were set aside, as it broke up (7 starts). Another learned potential relaxed the lowest again. DFT relaxed 4 of the proposed structures.", "reaction": "3 SiH4(g) → SiH3SiHSiH3* + 2.5 H2(g)", "its_energy_eV": {"covered": {"rev-vdW-DF2": -2.63, "r²SCAN+rVV10": -3.03, "optB88-vdW": -2.33, "RPBE": -0.6, "range": "2.43 eV, 113% of their mean size (0.70 eV without RPBE)", "signs": "agree"}, "clean": {"rev-vdW-DF2": -3.5, "r²SCAN+rVV10": -3.95, "optB88-vdW": -3.07, "RPBE": -2.16}}, "rise_from_the_clean_face_eV": {"rev-vdW-DF2": 0.87, "r²SCAN+rVV10": 0.92, "optB88-vdW": 0.73, "RPBE": 1.57, "range": "0.84 eV, 82% of their mean size (0.19 eV without RPBE)", "signs": "agree"}, "in_rev-vdW-DF2": {"bonded": "Si to 1 Co and 1 Si; H to 1 Co (×3); Si to 1 Co and 2 Si; Si to 1 Co", "bonded_on_the_clean_face": "Si to 1 Co and 1 Si; H to 1 Co (×3); Si to 2 Co and 3 Si; Si to 1 Co", "bonds_to_the_slab_Å": {"Si1–Co(s)": [2.3], "Si1–Si(s)": [2.47], "H2–Co(s)": [1.53], "Si5–Co(s)": [2.29], "Si5–Si(s)": [2.4, 2.9], "H6–Co(s)": [1.61], "Si7–Co(s)": [2.29], "H8–Co(s)": [1.52]}, "own_bonds_Å": {"Si1–H2": 1.8, "Si1–H3": 1.49, "Si1–H4": 1.5, "Si1–Si5": 2.56, "Si5–H6": 1.67, "Si5–Si7": 2.42, "Si7–H8": 1.88, "Si7–H9": 1.51, "Si7–H10": 1.51}, "bader_charge_e": -0.12, "bader_charges_e": {"Si1": 1.64, "Si5": 0.32, "Si7": 1.61}, "work_function_eV": {"the_layer_alone": 3.44, "with_it": 3.54}, "wavenumbers_cm-1": "110 136 157 181 237 247 264 294 301 379 409 422 438 448 585 624 659 698 754 864 888 911 1043 1529 1796 1847 2046 2076 2083 2175", "to_the_nearest_spectators_Å": ["H8–H(l) 2.14", "Si7–H(l) 2.86"], "structure_Å": "Si1 0.00 0.00 1.90; H2 -0.71 1.56 1.33; H3 -1.04 -0.28 2.93; H4 1.19 0.63 2.57; Si5 1.10 -2.31 1.70; H6 2.70 -1.94 1.43; Si7 0.22 -4.55 1.94; H8 -0.93 -5.91 1.34; H9 -0.61 -4.47 3.19; H10 1.46 -5.28 2.40; Si(s) 0.26 -1.18 -0.25; Co(s) -0.67 0.96 -0.07; Si(s) 0.84 -3.73 -0.82; Co(s) 2.46 -2.21 -0.14; Co(s) -0.64 -5.32 -0.04; H(l) -1.92 -6.76 3.04; H(l) -2.22 -3.06 2.12"}, "notes": ["Some of the clean face's values are from a cell of another width."], "run_times": ["a search for a fragment's layers with the learned potential PET-MAD (236 atoms): 4,004 s on 16 vCPUs (AMD EPYC).", "anneals by molecular dynamics, and relaxations with a learned potential, and not DFT (182 atoms): 47 s on one shared H100.", "relaxations with a learned potential, and not DFT, 2 runs (182 to 192 atoms): 3 s each on one shared H100.", "rev-vdW-DF2 relaxation of a slab in our DFT code, 8 runs (182 to 192 atoms): 355 to 690 s each on 16 vCPUs (AMD EPYC, Intel Xeon).", "rev-vdW-DF2 single point on a slab in our DFT code, with a search for lower electronic states, 3 runs (182 to 192 atoms): 168 to 2,925 s each on 16 vCPUs (AMD EPYC, Intel Xeon).", "a search for a fragment's poses with the learned potential PET-MAD (138 atoms): 838 s on 16 vCPUs (AMD EPYC).", "a search for a fragment's poses among spectators with the learned potential PET-MAD (192 atoms): 1,429 s on 16 vCPUs (AMD EPYC).", "r²SCAN+rVV10 single point on a slab in our DFT code, with a search for lower electronic states, 2 runs (182 to 192 atoms): 267 to 472 s each on 16 vCPUs (AMD EPYC).", "optB88-vdW single point on a slab in our DFT code, with a search for lower electronic states, 2 runs (182 to 192 atoms): 71 to 76 s each on 16 vCPUs (AMD EPYC).", "RPBE single point on a slab in our DFT code, with a search for lower electronic states, 2 runs (182 to 192 atoms): 44 to 142 s each on 16 vCPUs (AMD EPYC, Intel Xeon).", "rev-vdW-DF2 force constants of an adsorbate by finite differences in our DFT code, 2 runs (192 atoms): 832 to 922 s each on 16 vCPUs (AMD EPYC)."]}